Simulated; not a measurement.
{"formula": "HfZr2IrAu2Al3", "space_group": "Amm2", "property": "orbital make-up of the electronic states", "method": {"name": "r²SCAN, with Löwdin's projections of the states", "program": "our DFT code", "known_error": "In our tests on 61 crystals, our DFT code and VASP agreed within 0.05 eV on a centre and 1 point on a share nine times in ten, but another choice of orbitals often changes a share by 10 to 60% of itself, and typically moves a centre by 0.1 eV, or by 0.3 for an early metal's d and 0.7 for a metal's p."}, "notes": ["Our DFT code projects the states on free atoms' orbitals, made orthogonal by Löwdin's method, and our own script averages over energy, so counts and shares are approximate.", "A shell's centre is the mean energy of the middle 80% of its filled states, over all its element's atoms, and its marks are the means around their 10% and 90% points. Its count includes its share of the bonds, so a formally empty shell has one too.", "Energies are from the Fermi level, and states are counted down to −12 eV, or −17 for Hf 5d, Zr 4d and Al 3p. A shell may have gaps between its marks, so its centre is a mean and needn't be a level. Weight in a distant band can pull a mark far out, and the centre too.", "Densities of states are of both spins, and are converged to about 5%, except beside narrow peaks and in dips. Those at the Fermi level are averaged over about 0.1 eV, so beside a steep edge they take in its tail.", "The rest of the states lies in shells that aren't named, such as most elements' outer s, or in no orbital, as between the atoms. Most metals' empty p shells aren't projected on, so their neighbours' counts and shares take in part of that weight.", "These states are calculated without spin–orbit coupling, which would split Au 5d, Hf 5d and Ir 5d."], "structure": {"cell": {"a": 4.117, "b": 11.634, "c": 6.768}, "sites": [["Hf", "2a", 0, 0, 0], ["Zr", "4d", 0, 0.2045, 0.3894], ["Ir", "2a", 0, 0, 0.5978], ["Au", "4e", 0.5, 0.1648, 0.093], ["Al", "2b", 0.5, 0, 0.3549], ["Al", "4e", 0.5, 0.1205, 0.7135]], "relaxed_in": "r²SCAN", "starting_structure": "a calculated one from the Open Quantum Materials Database"}, "values": {"filled_shells": {"Hf 5d": {"electrons_per_atom": 3.0, "centre_eV": -2.46, "lower_mark_eV": -6.2, "upper_mark_eV": -0.3}, "Zr 4d": {"electrons_per_atom": 3.0, "centre_eV": -2.2, "lower_mark_eV": -6.1, "upper_mark_eV": -0.3}, "Ir 5d": {"electrons_per_atom": 8.0, "centre_eV": -3.34, "lower_mark_eV": -4.8, "upper_mark_eV": -1.6}, "Au 5d": {"electrons_per_atom": 9.4, "centre_eV": -5.7, "lower_mark_eV": -6.4, "upper_mark_eV": -4.5}, "Al 3p": {"electrons_per_atom": 2.5, "centre_eV": -3.29, "lower_mark_eV": -7.0, "upper_mark_eV": -0.5}}, "states_at_the_fermi_level_per_eV_per_atom": 0.44, "mean_states_per_eV_per_atom_in_ranges_from_the_fermi_level": {"−1.5 to 0 eV": 0.69, "−0.3 to 0 eV": 0.65, "0 to 0.3 eV": 0.39, "0 to 1.5 eV": 0.48}, "shares_at_the_fermi_level_percent": {"Zr 4d": 39, "Al 3p": 19, "Hf 5d": 19, "Ir 5d": 7, "Au 5d": 6, "the rest": 11}, "states_at_the_fermi_level_per_eV_per_atom_of_its_element": {"Hf 5d": 0.73, "Zr 4d": 0.77, "Ir 5d": 0.28, "Au 5d": 0.12, "Al 3p": 0.25}}, "ground_state": {"method": "r²SCAN", "program": "our DFT code", "energy_above_hull_meV_per_atom": 0, "magnetic_order": "none"}, "notes_on_the_results": {"notes": ["Within 1.5 eV of the Fermi level the density of states, per eV and atom and averaged over about 0.1 eV, is highest (0.84) at +1.25 eV. Within 1.5 eV of the Fermi level it is lowest (0.21) at +0.65 eV."]}, "run_times": {"this_property": ["Our DFT code, r²SCAN single point with density of states (9 atoms, 324 k-points, 1,936-point k-mesh for the density of states): 42 s on 16 vCPUs (AMD EPYC)."]}}